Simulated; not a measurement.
{"formula": "Ni", "space_group": "Fm-3m", "property": "sound speeds, the Debye temperature, and rough estimates of the thermal conductivity", "method": {"name": "Christoffel's equation for sound, starting from the crystal as relaxed in PBE", "program": "dft", "run_in": "PBE", "by_quantity": ["Debye temperature, longitudinal speed of sound, transverse speed of sound: PBE, from the elastic constants"], "in_general": "The elastic constants, from strained cells in the ground state's own method, give the speeds and the Debye temperature. Cahill's model gives the conductivity of a glass, and Slack's formula a rough one for the crystal, with no scattering calculated and the anharmonicity guessed from Poisson's ratio. In our test on 51 measured crystals, with r²SCAN's elastic constants, Slack's was typically off by a factor of 2.6, either way. The ground state's own program gives the stresses. Our own scripts fit the elastic constants to them, and apply the published formulas."}, "structure": {"cell": {"a": 3.518}, "sites": [["Ni", "4a", 0, 0, 0]], "relaxed_in": "PBE", "starting_structure": "a measured one from the Crystallography Open Database"}, "values": {"longitudinal_sound_speed_of_a_polycrystal_in_km/s": 6.05, "shear_sound_speed_of_a_polycrystal_in_km/s": 3.28, "Debye_mean_of_the_sound_speeds_in_km/s": 3.62, "highest_sound_speed_in_any_direction_in_km/s": 6.47, "lowest_sound_speed_in_any_direction_in_km/s": 2.59, "acoustic_impedance_of_a_polycrystal_in_MRayl": 54.1, "Debye_temperature_from_the_elastic_constants_in_K": 486, "least_lattice_thermal_conductivity_at_300_K_by_Cahill's_model_in_W/(m_K)": 1.2, "lattice_thermal_conductivity_at_300_K_by_Slack's_formula_in_W/(m_K)": null}, "notes_on_the_results": {"notes": ["Sound, from the elastic constants by the DFT code's PBE: in a polycrystal 6.05 km/s lengthwise and 3.28 in shear, from a bulk modulus of 199 GPa, a shear modulus of 96.1 GPa and a density of 8.95 g/cm³. Its acoustic impedance is 54.1 MRayl.", "The three waves' speeds in km/s are 5.59, 3.83 and 3.83 along a. Over all directions they range from 2.59 to 6.47.", "Debye temperature: 486 K, from a mean speed of 3.62 km/s, which is over the single crystal's directions and weights the slowest waves most.", "Cahill's model gives 1.20 W/(m K) at 300 K for the conductivity that its lattice would have as a glass, which is roughly the least that it could have.", "In PBE it is a metal, whose electrons carry and scatter heat, so Slack's estimate is left out."]}, "run_times": {"this_calculation": ["PBE relaxation in a fixed cell for the elastic constants, 2 runs (1 atom, 33×33×33 k-mesh, spin-polarised, 1 step): 11 to 13 s each on 16 vCPUs (AMD EPYC).", "PBE relaxation in a fixed cell for the elastic constants (1 atom, 33×33×33 k-mesh, spin-polarised, 1 step): 7 s on 4 vCPUs (AMD EPYC).", "Together these used 6.9 vCPU-minutes."]}}